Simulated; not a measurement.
{"formula": "LaAg4Al2", "space_group": "I4/mmm", "property": "Bader charges", "method": {"name": "r²SCAN, with Bader's analysis of the density", "program": "our DFT code", "known_error": "In our tests on over 100 crystals, our DFT code's and VASP's mean charges of an element differed by 0.01 e in the median, and by about 0.3 e at most, in perchlorates, where our DFT code's match a calculation with all the electrons."}, "notes": ["A Bader charge is not an oxidation state: in a salt it's usually smaller, and in an alloy it also counts how the atoms share the space.", "Our own script averages the atoms' charges, and gives any maximum of the density on a bond between two like atoms of a non-metal or metalloid to those atoms.", "Electrons between the atoms, as in an electride, count as an atom's unless the density has a maximum there."], "structure": {"cell": {"a": 7.028, "c": 5.464}, "sites": [["La", "2a", 0, 0, 0], ["Ag", "8h", 0.3037, 0.3037, 0], ["Al", "4d", 0, 0.5, 0.25]], "relaxed_in": "r²SCAN", "starting_structure": "a calculated one from the Alexandria database"}, "values": {"mean_charges_e": {"La": 1.53, "Ag": -0.71, "Al": 0.65}, "mean_basin_volumes_Å3": {"La": 21.2, "Ag": 21.3, "Al": 14.4}}, "ground_state": {"method": "r²SCAN", "program": "our DFT code", "energy_above_hull_meV_per_atom": 44, "magnetic_order": "none"}, "run_times": {"this_property": ["Our DFT code, r²SCAN single point with Bader charges (7 atoms, 9×9×9 k-mesh): 14 s on 4 vCPUs (AMD EPYC)."]}}